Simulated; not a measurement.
{"fragment": "CH3CH(C)CH3", "formula": "C4H7", "face": "γ-TiAl(110)", "about": "Part of a network of reactions for the thermal atomic layer deposition of TiAl on itself. The slab was cut from the crystal at rev-vdW-DF2's lattice (a = 2.808, c = 4.064 Å), and is 8.4 Å thick, with its lowest 57% of atoms held and Al outermost. Its indices are those of the usual four-atom cell, whose a is √2 times that one. In rev-vdW-DF2 it had the lowest surface energy, by only 1 to 3%, of 8 endings of 5 low-index faces that aren't polar, each in its smallest cell, at chemical potentials midway between those of the film's equilibria with its two neighbouring solids. In rev-vdW-DF2's tests of this slab with Cl, CO and an adatom, a finer k-mesh than the energies' moved an energy of adsorption by up to 0.02 eV (1.3%), a wider cell (where the site was the same) by 0.02 eV (1.4%), and more held layers by 0.09 eV (6.0%), where the percentages are of those energies' mean size. The film is taken to be this form of the crystal, though it may grow in another, or be amorphous. The clean slab has no moment in rev-vdW-DF2, but r²SCAN+rVV10 has a magnetic state that is 5 meV an atom lower, which isn't used.", "method": "Plane-wave PAW DFT. rev-vdW-DF2 made the structures and vibrations, from starts that learned potentials proposed, and r²SCAN+rVV10, optB88-vdW and RPBE are single points on those structures. optB88-vdW is close kin to rev-vdW-DF2, so their agreement shows little, and RPBE has no dispersion, so it binds large fragments too weakly. A star marks what is adsorbed. Each fragment is alone in its cell on a clean face, where a film that grows is crowded and rough. Energies are electronic, with no zero-point energy unless they say so. The slab is Al48Ti36, with its lowest 48 atoms held, in a cell of 1.37 nm² by 25 Å, with a dipole correction. Its k-mesh is 2×2 shifted for structures and 3×3 for energies, which are extrapolated from a Gaussian smearing of 0.2 eV. Each energy had a search for lower electronic states. rev-vdW-DF2's also tested for a magnet, and the other methods have spin only where it found one. Free molecules and solids were relaxed in rev-vdW-DF2 too, in cells and meshes of their own, and each method has one cutoff for them and the slab. Atoms count as bonded within 1.22 times the sum of their covalent radii plus 0.1 Å, and hollows of different stacking aren't told apart. Wavenumbers are with the slab held still, so by the reduced mass the stretch of a bond to one of its atoms is too low, by up to about half where that atom is much the lighter.", "search": "The learned potential PET-MAD relaxed 112 starts, which were made by docking it at random sites. It then tried 64 changes to the lowest. Another learned potential relaxed 144 more starts. DFT relaxed 4 of the proposed structures.", "known_errors": ["Against 9 binding energies of H, O and small molecules on Ru, Rh and Ir, derived from measurements, the mean absolute error was 0.33 eV (29% of the mean size) in rev-vdW-DF2, 0.49 (43%) in r²SCAN+rVV10, 0.33 (29%) in optB88-vdW and 0.29 (25%) in RPBE. In rev-vdW-DF2, all of them were too strong. RPBE's error is mostly that of NH₃ and two alkanes, which it binds too weakly or not at all. In rev-vdW-DF2, 7 differences between them of over 0.2 eV (0.61 on average) were 25% off, and 100% had the right sign. So rev-vdW-DF2 missed our pass mark (0.2 eV and 25%, with differences under 50% off and 85% right in sign). Trends between faces are barely tested. No measured case had a halogen, a precursor or a large ligand, or was on Mo or a compound.", "A random 75 early fragments were searched again, about three times as hard and from another seed. In rev-vdW-DF2 that found a state over 0.1 eV lower (3% of a mean formation energy) in 6 of them, by at most 0.8 eV. The larger ones among them had had about 50 to 65 starts on PET-MAD, where later ones have 112."], "first_starts_that_became_something_else_on_PET-MAD": {"CH3C(CH)CH3*": 4}, "formation_energy_eV": {"reaction": "4 CH4(g) → CH3CH(C)CH3* + 4.5 H2(g)", "rev-vdW-DF2": 2.56, "r²SCAN+rVV10": 2.9, "optB88-vdW": 2.53, "RPBE": 3.93, "range": "1.40 eV, 47% of their mean size (0.37 eV without RPBE)", "signs": "agree"}, "in_rev-vdW-DF2": {"bonded": "C to 2 Al and 2 Ti", "bonds_to_the_slab_Å": {"C1–Al(s)": [2.1, 2.11], "C1–Ti(s)": [2.16, 2.16]}, "own_bonds_Å": {"C1–C2": 1.56, "C2–C4": 1.53, "C2–C8": 1.53}, "bader_charge_e": -1.84, "bader_charges_e": {"C1": -1.74, "C2": 0.05, "C4": 0.01, "C8": 0.01}, "work_function_eV": {"clean": 4.29, "with_it": 4.01}, "d_band_centre_of_the_bonded_atoms_when_clean_eV": 1.13, "largest_move_of_a_slab_atom_Å": 0.09, "wavenumbers_cm-1": "70 93 94 179 220 255 279 402 404 413 577 804 883 912 926 1056 1081 1135 1214 1314 1337 1357 1418 1420 1432 1441 2589 2908 2911 2974 2977 2999 3000", "poses_and_their_eV_above_it_on_the_structures_mesh": [["C to 2 Al and 2 Ti", 0.0], ["C to 2 Al and 2 Ti", 0.09]], "structure_Å": "C1 0.00 0.00 0.42; C2 0.26 0.00 1.96; H3 1.38 0.00 2.13; C4 -0.24 -1.26 2.69; H5 0.08 -1.25 3.74; H6 0.14 -2.17 2.21; H7 -1.34 -1.30 2.67; C8 -0.24 1.25 2.69; H9 0.08 1.24 3.74; H10 0.14 2.17 2.21; H11 -1.34 1.30 2.67; Ti(s) 0.02 1.37 -1.24; Ti(s) 0.02 -1.38 -1.25; Al(s) 2.07 -0.01 0.04; Al(s) -2.06 0.00 0.04"}, "run_times": ["a search for a fragment's poses with the learned potential PET-MAD (95 atoms): 583 s on 16 vCPUs (Intel Xeon).", "relaxations with a learned potential, and not DFT (95 atoms): 28 s on one shared H100.", "rev-vdW-DF2 relaxation of a slab, 5 runs (84 to 95 atoms): 24 to 178 s each on 16 vCPUs (AMD EPYC, Intel Xeon).", "rev-vdW-DF2 single point on a slab, with a search for lower electronic states, 3 runs (84 to 95 atoms): 22 to 402 s each on 16 vCPUs (AMD EPYC, Intel Xeon).", "r²SCAN+rVV10 single point on a slab, with a search for lower electronic states, 2 runs (84 to 95 atoms): 85 to 232 s each on 16 vCPUs (AMD EPYC, Intel Xeon).", "optB88-vdW single point on a slab, with a search for lower electronic states, 2 runs (84 to 95 atoms): 35 to 140 s each on 16 vCPUs (AMD EPYC, Intel Xeon).", "RPBE single point on a slab, with a search for lower electronic states, 2 runs (84 to 95 atoms): 26 to 39 s each on 16 vCPUs (AMD EPYC).", "rev-vdW-DF2 force constants of an adsorbate by finite differences in the DFT code, 2 runs (95 atoms): 565 to 624 s each on 16 vCPUs (Intel Xeon)."]}